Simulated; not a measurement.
{"formula": "Ni7RhPt2", "space_group": "P-1", "property": "magnetocrystalline anisotropy and orbital moments", "method": {"name": "r²SCAN with spin–orbit coupling, in the projected form, by second variation, summed by tetrahedra, without the spins' canting", "program": "dft", "known_error": "On 20 ferromagnetic metals in our tests, given their measured structures and orders, it had the measured easy direction for 16 and the anisotropy constant within a factor of two for 10, but another order can reverse its sign. r²SCAN has no unique form for spins that can tilt. On 60 random magnets with small cells, in the DFT code but with smearing, older PAW data and coarser k-meshes, the spin–orbit part in its multicollinear form, which we trust less, differed from the projected form's by a median of 21%, and had the other sign for 6."}, "notes": ["The anisotropy field is 2K/M, the magnetic hardness is √(K/μ₀M²), and the bound on the energy product is for a coercivity as large as that field.", "With so heavy an element, second variation can be a third off a self-consistent result.", "The anisotropy is for 0 K, and includes the dipolar energy. We haven't tested the orbital moments against measurements.", "An element's sites are numbered as they come in the structure.", "The remaining notes are on the crystal's structure and ground state.", "r²SCAN can give a metal moments that are too large, or that the real one lacks, and can choose the wrong order."], "values": {"anisotropy_constant_MJ_per_m3": 3.3, "anisotropy_energy_meV_per_magnetic_atom": 0.31, "easy_axis": "[1 0.17 −0.26]", "hard_axis": "[0.18 1 0.26]", "direction_is_clear_of_the_k_point_error": true, "anisotropy_field_T": 13, "magnetic_hardness_parameter": 3.16, "bound_on_the_energy_product_kJ_per_m3": 83, "spin_magnetisation_T": 0.64, "orbital_moments_μB": {"spins along [1 0.17 −0.26]": {"Ni1": 0.06, "Ni2": 0.057, "Ni3": 0.057, "Ni4": 0.027, "Rh": 0.019, "Pt": 0.051}, "spins along [1 −0.05 0.95]": {"Ni1": 0.053, "Ni2": 0.046, "Ni3": 0.043, "Ni4": 0.045, "Rh": 0.035, "Pt": 0.071}}}, "structure": {"cell": {"a": 4.426, "b": 4.499, "c": 6.8, "alpha": 103.05, "beta": 108.51, "gamma": 99.57}, "sites": [["Ni", "1a", 0, 0, 0], ["Ni", "2i", 0.1953, 0.5877, 0.1924], ["Ni", "2i", 0.4001, 0.2042, 0.3966], ["Ni", "2i", 0.4014, 0.703, 0.9016], ["Rh", "1g", 0, 0.5, 0.5], ["Pt", "2i", 0.212, 0.1083, 0.7119]], "relaxed_in": "r²SCAN", "starting_structure": "a calculated one from the Alexandria database"}, "ground_state": {"method": "r²SCAN", "program": "dft", "energy_above_hull_meV_per_atom": 23, "magnetic_order": "ferromagnetic"}, "notes_on_the_results": {"notes": ["Spin–orbit coupling is added to the collinear state by second variation. In r²SCAN the spin moments within atomic spheres are Ni1 0.94, Ni2 0.95, Ni3 0.93, Ni4 0.76, Rh 0.52, Pt 0.26 μB. The magnetic atoms are taken to be those of Ni1, Ni2, Ni3, Ni4 and Rh.", "The easiest direction is [1 0.17 −0.26]. Spins along [1 −0.05 0.95] cost 0.311 meV per magnetic atom more, and along [0.18 1 0.26], the hardest, 0.343. The barrier between the first two is K = 3.30 MJ/m³, to within about 0.08 from the k-points and how they are summed.", "In meV per magnetic atom, the energy along [1 −0.05 0.95] less that along [1 0.17 −0.26] is made of +0.317 from spin–orbit coupling in second variation with smearing, −0.005 from removing the smearing and −0.001 from the dipolar fields between the atoms (without a sample's shape). Half the change in each element's spin–orbit energy is Ni −0.025, Rh −0.012, Pt +0.331. That splits what two elements cause together equally between them, and would add up to the first part if second order were exact.", "Orbital moments are means over a site's atoms, projected on orthogonalised (Löwdin) atomic orbitals, in second variation, and positive where parallel to the atom's spin.", "The dipolar part is summed over the spin density of the run without spin–orbit coupling. It leaves out each atom's field on itself, taking an atom to be all the points that lie nearest to it.", "In its projected form, r²SCAN sees the spin density only along the direction that is being tested, so a tilt of the spins away from that direction has no exchange field. Symmetry lets the spins cant when they lie along some of these directions. The projected form leaves out the energy of that canting, which can exceed the whole anisotropy, and reverse its sign.", "The finest k-mesh has 9,450 points. The directions' energies are summed on it by tetrahedra, which have no smearing but converge more slowly with the k-mesh. The density, the spin and orbital moments and the elements' shares have a Gaussian smearing of 0.1 eV. The PAW data and the cutoff, of 627 eV, are the defaults of the DFT code."]}, "run_times": {"this_property": ["r²SCAN single point (10 atoms, 350 k-points, spin-polarised): 1.9 min on 8 vCPUs (Intel Xeon).", "NumPy and SciPy, dipolar sum over the spin density: 5 s on 8 vCPUs (Intel Xeon).", "r²SCAN single point with force-theorem magnetic anisotropy, continued from the converged state, 2 runs (10 atoms, 350 k-points, spin-polarised): 19 min (2,800-point k-mesh for the non-self-consistent bands) and 48 min (9,450-point k-mesh for the non-self-consistent bands) on 8 vCPUs (Intel Xeon).", "Together these used 9.2 vCPU-hours."]}}